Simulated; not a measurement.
{"material": "amorphous Nb₀.₈Tb₀.₂O₂.₃ on GaN", "family": "amorphous insulators on GaN and silicon carbide", "design": {"channel": "GaN", "host": "Nb", "guest": "Tb", "share": 0.2, "nitrogen": 0}, "what": "one cell of amorphous Nb₀.₈Tb₀.₂O₂.₃", "formula": "Nb24Tb6O69", "method": "Quenched from the melt with the learned potential PET-MAD, which also gave the vibrations, and relaxed with its cell in r²SCAN (our DFT code). The gap with vibrations is from one snapshot, so its difference from the gap at rest is noisy. A gap is at Γ. It passes over one filled level for every 20 anions, and up to as many empty ones that are spread over fewer than ten atoms. The number of empty levels that are passed over is 1 in r²SCAN, 1 in HSE06, and in dielectric-dependent PBE0 1 at rest and 2 in the snapshot. So those four gaps may not all end on the same level. With 1 empty level passed over in each, and the same filled ones, the gaps would be 3.61, 4.67, 5.55 and 5.27 eV. Our DFT code is version 0.2.0, and VASP is version 6.6.1, in our patched build r10. PET-MAD gives forces in two ways, as the gradient of its energy and by a quicker direct prediction, which needn't agree with it. This cell was quenched with the gradient, and the glasses in the method's own check against measurements with the direct forces. The optical permittivity is from r²SCAN in VASP.", "check_against_measurements": {"summary": "Barriers for holes were compared with 18 photoemission values from three groups, mostly of simple oxides on GaN. A change of insulator within one group's values was 0.63 eV off, against 1.03 eV for predicting no change, but among the metal oxides alone it was hardly better than predicting no change. Barriers for electrons failed the same check (1.6 eV off, no better than no change), and oxynitrides, the interface's own dipole and the other properties are unchecked.", "properties": {"barrier for holes": {"bar": "missed, with an error in a change of 0.63 eV, where 0.5 was allowed and predicting no change gives 1.03", "least_change_taken_as_resolved": "0.65 eV"}}, "failed": {"barrier for electrons": "an error in a change of 1.63 eV, against a bar of 0.50 and 1.60 for predicting no change"}}, "known_limit": "Against 12 measured cases on GaN and SiC, ten of this method's conduction edges were within about 0.8 eV, as often high as low. MgO's was about 3 eV too low, and that of an oxide of Al and Ti 1.5 eV too high. So a change in the barrier for electrons between insulators was no better than predicting none. Where our DFT code holds a lanthanide's 4f shell in the core, it uses pslibrary's PAW files with an added f projector. That projector was set by agreement with VASP, so a repeat in VASP isn't wholly independent.", "caveats": ["The learned potential treated Tb as Y. DFT has Tb with its 4f shell in the core, so the edges leave out any 4f levels.", "By our own rule, a cell is partly crystallised if its cations' strongest Bragg peak is over half a perfect crystal's. Glassy ones have 0.15 to 0.4 of it, and some lie between.", "The hybrid's gaps of these glasses can miss those of real films by about 2 eV either way. Silica's is 9.9 eV against a measured 8.9 (Afanas'ev and Stesmans, 2000), and MgO's barriers on GaN are 2.3 eV for holes and 0.1 for electrons, against a measured 1.2 and 2.8 (Supardan and colleagues, 2019)."], "quench_ps": 13.8, "partly_crystallised": false, "density_g_cm3": 4.409, "optical_permittivity_zz": 3.824, "gap_ev": {"r2scan": 3.61, "hse06": 4.672, "dielectric_dependent_pbe0": 5.547, "dielectric_dependent_pbe0_with_vibrations": 5.355}, "cations": {"Nb": {"anions_around": 5.5, "median_bond_angstrom": 1.939}, "Tb": {"anions_around": 6.333, "median_bond_angstrom": 2.276}}, "largest_force_left_ev_angstrom": 0.043, "structure_from_learned_potential": {"lattice_angstrom": [[11.821, 0.0, 0.0], [0.0, 11.821, 0.0], [0.0, 0.0, 11.821]], "sites_fractional": [["Nb", 0.5436, 0.4065, 0.3322], ["Nb", 0.1534, 0.7898, 0.2684], ["Nb", 0.1838, 0.846, 0.6259], ["Tb", 0.3381, 0.6518, 0.5135], ["Tb", 0.8447, 0.3948, 0.9487], ["O", 0.2265, 0.9282, 0.2028], ["O", 0.7944, 0.3646, 0.123], ["Nb", 0.6428, 0.6607, 0.5196], ["O", 0.3927, 0.0107, 0.7888], ["O", 0.9913, 0.9272, 0.865], ["O", 0.0705, 0.6852, 0.8338], ["O", 0.8156, 0.6672, 0.0566], ["O", 0.6108, 0.0668, 0.5517], ["Nb", 0.5206, 0.3111, 0.853], ["O", 0.3415, 0.0594, 0.4325], ["O", 0.4377, 0.7821, 0.825], ["O", 0.2678, 0.0467, 0.9544], ["O", 0.9549, 0.8113, 0.6123], ["O", 0.7596, 0.7624, 0.4547], ["O", 0.5067, 0.2634, 0.0074], ["O", 0.8575, 0.9722, 0.4691], ["O", 0.1171, 0.1349, 0.8101], ["Nb", 0.0897, 0.8095, 0.9169], ["O", 0.8267, 0.0486, 0.92], ["Nb", 0.2764, 0.1275, 0.8083], ["O", 0.0373, 0.1132, 0.0383], ["Tb", 0.9303, 0.6441, 0.7183], ["Nb", 0.6201, 0.2366, 0.5843], ["O", 0.6183, 0.5479, 0.4239], ["O", 0.2911, 0.5264, 0.1814], ["O", 0.8382, 0.761, 0.839], ["O", 0.4895, 0.9129, 0.3062], ["O", 0.9577, 0.6505, 0.4521], ["O", 0.6239, 0.6231, 0.8622], ["O", 0.3878, 0.5786, 0.9349], ["Tb", 0.1974, 0.1054, 0.1265], ["Nb", 0.2081, 0.0976, 0.4974], ["O", 0.5645, 0.2678, 0.2434], ["O", 0.1233, 0.9667, 0.5295], ["O", 0.9649, 0.4029, 0.4125], ["Nb", 0.0394, 0.5228, 0.4859], ["O", 0.1161, 0.2381, 0.5027], ["O", 0.0186, 0.5003, 0.633], ["O", 0.3936, 0.0817, 0.171], ["Nb", 0.4419, 0.6204, 0.797], ["Nb", 0.8391, 0.3864, 0.2666], ["Nb", 0.9106, 0.8129, 0.4648], ["O", 0.0208, 0.7706, 0.0558], ["Nb", 0.6801, 0.506, 0.7392], ["O", 0.0969, 0.6516, 0.2172], ["O", 0.5373, 0.4903, 0.2041], ["Nb", 0.28, 0.4506, 0.3085], ["O", 0.5159, 0.7563, 0.4971], ["O", 0.241, 0.7571, 0.3852], ["O", 0.6874, 0.88, 0.9251], ["O", 0.929, 0.2587, 0.8766], ["O", 0.5873, 0.7204, 0.0716], ["Tb", 0.4767, 0.9431, 0.4892], ["Nb", 0.3575, 0.8991, 0.8998], ["O", 0.1427, 0.3598, 0.2752], ["O", 0.4965, 0.4504, 0.7836], ["O", 0.7768, 0.1971, 0.5643], ["O", 0.1388, 0.1242, 0.3186], ["O", 0.2011, 0.8784, 0.7804], ["O", 0.7635, 0.6072, 0.6287], ["Nb", 0.4353, 0.2318, 0.1503], ["O", 0.9872, 0.5083, 0.0212], ["Nb", 0.9608, 0.621, 0.1165], ["O", 0.353, 0.7528, 0.1887], ["O", 0.8246, 0.5176, 0.8116], ["O", 0.1949, 0.5218, 0.4393], ["O", 0.5576, 0.2113, 0.7339], ["O", 0.7187, 0.9213, 0.6895], ["O", 0.53, 0.3004, 0.4795], ["O", 0.1543, 0.7013, 0.5887], ["O", 0.2688, 0.1237, 0.6397], ["O", 0.0183, 0.841, 0.339], ["O", 0.6706, 0.372, 0.8729], ["Nb", 0.6963, 0.7267, 0.9646], ["Nb", 0.0578, 0.2567, 0.3543], ["Nb", 0.8142, 0.92, 0.8233], ["O", 0.4484, 0.9107, 0.032], ["O", 0.8881, 0.0454, 0.7107], ["O", 0.56, 0.6056, 0.6569], ["O", 0.9172, 0.2402, 0.2816], ["O", 0.4067, 0.5097, 0.3982], ["O", 0.3309, 0.8509, 0.5789], ["O", 0.2881, 0.2645, 0.1088], ["Nb", 0.9767, 0.1141, 0.8969], ["Nb", 0.7856, 0.0378, 0.5925], ["O", 0.3532, 0.2597, 0.8364], ["Nb", 0.3954, 0.9031, 0.1861], ["O", 0.3819, 0.3268, 0.2951], ["Tb", 0.439, 0.6129, 0.1053], ["O", 0.3324, 0.6078, 0.6924], ["O", 0.2407, 0.8159, 0.9786], ["O", 0.8935, 0.5393, 0.24], ["O", 0.6786, 0.3836, 0.6411], ["O", 0.7127, 0.3795, 0.3517]]}, "structure_after_r2scan": {"lattice_angstrom": [[11.626, -0.384, -0.148], [-0.384, 11.952, 0.123], [-0.148, 0.123, 11.635]], "sites_fractional": [["Nb", 0.5392, 0.4234, 0.3336], ["Nb", 0.1545, 0.7834, 0.2628], ["Nb", 0.1763, 0.8467, 0.6247], ["Tb", 0.3386, 0.6555, 0.5181], ["Tb", 0.85, 0.3948, 0.9469], ["O", 0.2257, 0.9362, 0.2096], ["O", 0.7896, 0.3624, 0.1241], ["Nb", 0.6484, 0.675, 0.5176], ["O", 0.4025, 0.0003, 0.7915], ["O", 0.9874, 0.9228, 0.8847], ["O", 0.0525, 0.6921, 0.8592], ["O", 0.8361, 0.6878, 0.0512], ["O", 0.6215, 0.0765, 0.5426], ["Nb", 0.5189, 0.3037, 0.8418], ["O", 0.3418, 0.066, 0.4345], ["O", 0.4543, 0.7684, 0.8339], ["O", 0.2619, 0.0191, 0.9569], ["O", 0.9766, 0.8304, 0.6169], ["O", 0.7712, 0.7806, 0.4562], ["O", 0.5055, 0.2646, 0.0005], ["O", 0.8758, 0.989, 0.4659], ["O", 0.1141, 0.1312, 0.8197], ["Nb", 0.0985, 0.817, 0.9278], ["O", 0.8164, 0.0417, 0.9113], ["Nb", 0.2672, 0.0981, 0.8065], ["O", 0.0222, 0.1164, 0.0448], ["Tb", 0.9439, 0.6509, 0.7019], ["Nb", 0.6294, 0.2441, 0.5757], ["O", 0.6215, 0.5663, 0.4173], ["O", 0.2808, 0.5312, 0.1837], ["O", 0.8294, 0.7591, 0.8183], ["O", 0.4871, 0.9212, 0.3139], ["O", 0.9585, 0.6647, 0.4723], ["O", 0.6274, 0.6065, 0.8676], ["O", 0.3891, 0.5591, 0.938], ["Tb", 0.1901, 0.1032, 0.1235], ["Nb", 0.1978, 0.0824, 0.482], ["O", 0.5628, 0.2899, 0.2393], ["O", 0.1182, 0.94, 0.4902], ["O", 0.9667, 0.4062, 0.4015], ["Nb", 0.0352, 0.5329, 0.4789], ["O", 0.1063, 0.2169, 0.5057], ["O", 0.0129, 0.4959, 0.6248], ["O", 0.3964, 0.089, 0.1704], ["Nb", 0.4461, 0.6064, 0.8005], ["Nb", 0.8308, 0.3856, 0.2724], ["Nb", 0.9276, 0.8332, 0.4612], ["O", 0.064, 0.7728, 0.0865], ["Nb", 0.6854, 0.5083, 0.7357], ["O", 0.0903, 0.6334, 0.249], ["O", 0.5263, 0.5075, 0.2038], ["Nb", 0.2744, 0.4514, 0.3122], ["O", 0.5188, 0.7636, 0.4988], ["O", 0.2308, 0.7581, 0.3946], ["O", 0.6848, 0.8686, 0.9135], ["O", 0.9248, 0.2592, 0.8723], ["O", 0.598, 0.7133, 0.0744], ["Tb", 0.4778, 0.9479, 0.4995], ["Nb", 0.3809, 0.8859, 0.9019], ["O", 0.138, 0.3511, 0.2787], ["O", 0.4921, 0.4411, 0.7734], ["O", 0.793, 0.2088, 0.5617], ["O", 0.1252, 0.1221, 0.3144], ["O", 0.1904, 0.8843, 0.7812], ["O", 0.7678, 0.6128, 0.6233], ["Nb", 0.4338, 0.2418, 0.1463], ["O", 0.9895, 0.51, 0.037], ["Nb", 0.9644, 0.6218, 0.1286], ["O", 0.3338, 0.7645, 0.1947], ["O", 0.8337, 0.5236, 0.809], ["O", 0.1947, 0.5222, 0.4452], ["O", 0.5655, 0.2099, 0.7233], ["O", 0.7205, 0.9253, 0.6711], ["O", 0.5264, 0.3014, 0.4773], ["O", 0.149, 0.6975, 0.611], ["O", 0.2386, 0.0714, 0.6398], ["O", 0.0103, 0.8339, 0.3202], ["O", 0.6735, 0.371, 0.864], ["Nb", 0.7021, 0.7209, 0.9624], ["Nb", 0.0444, 0.2482, 0.3583], ["Nb", 0.8131, 0.9139, 0.8112], ["O", 0.4644, 0.9097, 0.0427], ["O", 0.8987, 0.0486, 0.7105], ["O", 0.5639, 0.6092, 0.6562], ["O", 0.8954, 0.235, 0.2949], ["O", 0.4062, 0.5117, 0.4058], ["O", 0.3293, 0.8496, 0.5846], ["O", 0.2839, 0.2648, 0.1], ["Nb", 0.9659, 0.1165, 0.8972], ["Nb", 0.7968, 0.0519, 0.584], ["O", 0.3551, 0.2308, 0.82], ["Nb", 0.3926, 0.9173, 0.1897], ["O", 0.3768, 0.3353, 0.2908], ["Tb", 0.4252, 0.6314, 0.1045], ["O", 0.3303, 0.5974, 0.6963], ["O", 0.2621, 0.7917, 0.9671], ["O", 0.8761, 0.544, 0.2431], ["O", 0.6859, 0.3907, 0.6334], ["O", 0.7081, 0.3913, 0.3637]]}, "run_times": ["r²SCAN and HSE06 on the channel's crystal in our DFT code (4 atoms): 11 s on 16 vCPUs (Intel Xeon).", "melt and quench of the insulator on the channel with PET-MAD, 10 runs (276 atoms): 1,128 to 3,268 s each on 16 vCPUs (AMD EPYC, Intel Xeon).", "r²SCAN relaxation of the stack in our DFT code, 10 runs (366 atoms): 390 to 1,088 s each on 16 vCPUs (AMD EPYC, Intel Xeon).", "melt, quench and vibrations of the glass with PET-MAD, on its energy's gradient, 6 runs (99 atoms): 2,716 to 3,591 s each on 4 vCPUs (AMD EPYC).", "r²SCAN relaxation of the glass in our DFT code, 6 runs (99 atoms): 155 to 1,109 s each on 16 vCPUs (AMD EPYC, Intel Xeon).", "levels of the glass in our DFT code, once with HSE06 and twice with dielectric-dependent PBE0, 6 runs (99 atoms): 254 to 998 s each on 16 vCPUs (AMD EPYC, Intel Xeon)."]}